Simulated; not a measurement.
{"material": "amorphous SiO₂/largely crystalline HfO₂ with an oxide layer of 50% Ra and 50% Zr, at 10.9×10¹⁴ cations/cm²", "family": "thinner and thicker dipole layers between amorphous silica and largely crystalline hafnia", "design": {"dopant": "Ra", "codopant": "Zr", "share": 50, "cations": 12}, "added_cations_1e14_per_cm2": {"Ra": 5.44, "Zr": 5.44}, "method": "Learned potentials made this structure. NEP89 quenched the two films, and PET-MAD relaxed them, and then, with every mass set to 25 u, melted the middle of the stack at 5000 K, held it at 3200 K for 4.5 ps, cooled it to 1400 K in 9 ps and then to 100 K, and relaxed it. r²SCAN at 500 eV (PAW, Γ point, dipole correction) then relaxed it for up to 12 steps, towards 0.12 eV/Å. Atoms tagged 0 stayed where the potentials put them, and those tagged 2 moved as one body. The undoped stacks' and crystalline oxides' values were calculated beforehand in the DFT code, with the same PAW files. A threshold shift is the vacuum step of a blank, which is the same stack with a layer of HfO₂, less this stack's. The blank's layer has as many cations as this one. What HSE06 adds to the blank is taken from a blank with eight. No cell was tested for whether bonds still join the silica to the hafnia.", "check_against_measurements": "At this dose the method failed its check. With La, Al and Y, mean shifts from the blank were 0.37 V off, where predicting no shift gives 0.29, though the three came out in the measured order. From the stack with no layer, which wasn't the check's zero, they were 0.20 V off. The measured values were interpolated or scaled from other doses, and the other elements and quantities are unchecked at this one. No measured shift was compared for Ra. No measured shift was compared for Zr.", "limits": "There is no silicon channel, gate metal or fixed charge, and the layer was put at the interface by hand. The potentials have no explicit long-range electrostatics. PET-MAD's energies favour large dipoles more than r²SCAN's do, so it probably exaggerates differences between layers. The slab's free faces can set its gap. The melt's height is fixed by an assumed volume for each oxide, which the added thickness mostly repeats.", "note": "This is one small glass. Its step scatters from glass to glass by 0.6 to 1.2 V, depending on the layer, so only the mean of many is a prediction. A state's shares are as the DFT code divides it among the atoms, and another division would give other shares.", "zero_of_the_shifts": "The blank only adds HfO₂ to HfO₂, which should shift nothing, yet its vacuum step lies 0.41 ± 0.05 V from that of the stack with no layer, for an unknown cause. So the zero of these shifts is unsure by about that much, and those from the blank were mostly more negative than the measured ones.", "threshold_shift_of_all_cells_V": {"mean": -0.946, "standard_error": 0.072, "cells": 127, "mean_from_the_stack_with_no_layer": -0.534}, "r2SCAN": {"vacuum_step_hafnia_less_silica_eV": -0.82, "slab_gap_eV": 3.699, "highest_filled_state_shares": {"O": 0.9, "Si": 0.0, "Hf": 0.04, "Zr": 0.0, "Ra": 0.06}, "lowest_empty_state_shares": {"O": 0.51, "Si": 0.01, "Hf": 0.04, "Zr": 0.07, "Ra": 0.38}, "threshold_shift_V": -0.99, "largest_force_left_eV_per_angstrom": 0.279, "dopants": {"Ra": {"effective_coordination_number": 5.35, "oxygen_bond_angstrom": 2.758, "share_of_its_oxygens_on_Si": 0.2, "share_of_its_oxygens_on_Hf": 0.44}, "Zr": {"effective_coordination_number": 4.79, "oxygen_bond_angstrom": 2.051, "share_of_its_oxygens_on_Si": 0.32, "share_of_its_oxygens_on_Hf": 0.27}}, "Si_O_Si_bridges": 44, "oxygens_on_one_Si": 8, "O_O_bonds": 0}, "structure_from_the_learned_potentials": {"cell_angstrom": [10.5, 10.5, 31.0], "elements": "O Si Si Si O O O Si O O O Si Si O Si O Si Si Si O Si O O Si O O O Si Si O O O O O Si O O Si O O Si O O O O Si O O Si O O O O Si O Si O O O Si Si O O Si O O O O O O O O Hf O O Hf O O O O Hf O O Hf Hf O Hf O O O Hf O Hf O O O O O Hf O Hf O O O Hf O O Hf O O Hf Hf O O Hf O O O O Hf Hf O O O O Hf O Hf O O Hf O O O Hf O O O Hf O Hf O O Hf O O O Zr O Ra O O O Zr O Ra O Ra O Ra O O O Zr O O O Zr Ra O Ra Zr Zr O", "tags": "111000111110010001101110010110011100010110000011001010110000011100100001212122111212211222111112212121112212111121222211221111222212112222221121111111111111111111111111111111", "positions_angstrom": [[8.064, 4.109, 14.427], [3.49, 4.675, 10.973], [6.617, 7.065, 9.011], [1.159, 3.825, 5.845], [6.919, 7.622, 5.86], [6.469, 1.469, 6.082], [9.801, 4.445, 9.84], [8.158, 4.469, 10.166], [2.26, 3.902, 11.724], [7.737, 4.376, 11.72], [4.718, 10.021, 10.935], [8.874, 3.632, 6.17], [10.361, 4.846, 8.346], [2.213, 3.818, 14.323], [3.841, 4.795, 5.649], [1.033, 4.197, 7.432], [7.846, 0.888, 6.759], [7.161, 1.606, 9.537], [4.242, 0.417, 9.691], [4.77, 3.497, 5.25], [6.942, 7.838, 13.754], [0.16, 1.605, 10.377], [8.441, 7.267, 13.354], [8.081, 8.376, 6.744], [1.217, 0.791, 8.082], [4.724, 4.964, 11.96], [1.856, 8.238, 7.262], [4.993, 8.513, 11.382], [1.491, 0.92, 9.702], [8.982, 2.022, 6.464], [10.392, 9.069, 8.714], [0.829, 7.706, 11.119], [5.686, 7.661, 10.199], [6.073, 8.539, 12.583], [2.26, 1.358, 6.979], [3.602, 4.779, 7.248], [3.718, 9.927, 8.472], [9.493, 0.976, 11.333], [2.317, 4.683, 5.056], [7.546, 3.157, 9.431], [1.628, 4.605, 13.058], [7.567, 8.204, 8.304], [1.594, 2.268, 5.83], [10.159, 4.002, 5.219], [4.715, 6.122, 5.327], [6.066, 3.047, 6.133], [2.791, 6.048, 10.416], [5.561, 1.348, 9.501], [0.318, 7.854, 7.738], [0.245, 6.421, 8.511], [1.592, 9.959, 10.395], [8.157, 9.908, 6.203], [7.199, 8.867, 14.961], [4.162, 3.597, 8.19], [6.168, 6.454, 14.168], [2.275, 7.053, 11.572], [7.372, 3.883, 5.608], [3.384, 2.216, 7.791], [7.768, 0.681, 8.345], [3.17, 9.232, 7.096], [5.41, 7.195, 6.337], [4.079, 3.884, 9.732], [7.513, 5.851, 9.574], [0.301, 9.026, 10.325], [5.585, 6.609, 7.852], [2.811, 0.039, 6.202], [2.986, 1.4, 10.109], [9.612, 7.793, 6.617], [8.996, 4.578, 7.493], [4.389, 8.449, 6.405], [5.712, 3.369, 7.705], [3.522, 8.024, 11.888], [4.234, 10.434, 25.515], [5.915, 9.17, 18.377], [5.706, 10.435, 24.13], [3.233, 10.437, 21.826], [2.941, 8.692, 25.887], [8.226, 6.934, 23.936], [4.36, 1.719, 22.182], [4.596, 0.159, 20.202], [0.54, 1.608, 20.57], [8.23, 3.434, 23.937], [7.089, 8.683, 22.246], [4.234, 3.435, 25.518], [6.818, 5.188, 24.422], [9.868, 10.307, 20.301], [0.555, 5.036, 20.644], [5.701, 6.936, 24.128], [0.135, 1.684, 25.938], [0.134, 8.686, 25.94], [5.833, 1.696, 20.805], [7.629, 7.564, 20.03], [8.504, 3.361, 21.796], [7.107, 1.683, 22.357], [1.85, 5.17, 22.228], [2.981, 10.436, 23.929], [5.382, 8.684, 25.943], [1.851, 8.658, 22.253], [9.486, 3.434, 25.518], [9.863, 3.333, 20.196], [1.568, 5.189, 24.416], [4.674, 3.334, 20.154], [9.599, 1.629, 22.042], [0.44, 1.479, 18.49], [1.571, 1.687, 24.415], [0.45, 6.938, 24.125], [7.074, 5.28, 22.032], [6.821, 1.685, 24.423], [1.882, 10.326, 20.272], [7.173, 0.094, 20.334], [5.877, 8.781, 20.317], [8.471, 6.981, 21.861], [5.706, 3.436, 24.131], [9.597, 5.085, 22.065], [1.57, 8.687, 24.414], [0.455, 10.436, 24.124], [0.133, 5.186, 25.941], [5.379, 5.186, 25.944], [9.555, 2.017, 16.096], [3.226, 3.434, 21.789], [9.484, 6.936, 25.518], [8.232, 10.429, 23.937], [4.351, 5.155, 21.903], [9.674, 8.639, 22.135], [7.166, 3.215, 20.262], [8.489, 10.363, 21.885], [2.979, 3.437, 23.934], [9.489, 10.433, 25.517], [8.192, 5.188, 25.891], [8.195, 1.687, 25.892], [0.594, 8.623, 20.661], [2.939, 5.191, 25.887], [4.35, 8.705, 21.808], [2.011, 6.202, 12.938], [6.82, 8.685, 24.421], [2.974, 6.945, 23.932], [0.454, 3.438, 24.125], [2.942, 1.688, 25.886], [4.231, 6.937, 25.516], [5.383, 1.685, 25.944], [3.332, 6.923, 21.71], [1.837, 1.642, 22.217], [8.192, 8.685, 25.894], [5.865, 5.038, 20.397], [7.951, 1.141, 10.899], [5.356, 3.623, 14.467], [3.95, 5.449, 16.501], [6.294, 4.707, 13.141], [4.912, 6.881, 20.121], [8.561, 10.307, 18.02], [0.298, 7.326, 15.059], [6.978, 5.442, 18.661], [9.704, 9.804, 11.287], [0.267, 3.228, 17.525], [9.996, 8.221, 18.21], [7.015, 3.424, 16.966], [2.096, 3.186, 17.035], [9.734, 9.473, 14.124], [10.451, 5.154, 18.47], [3.23, 0.76, 17.987], [8.433, 6.465, 16.534], [0.001, 4.582, 13.217], [9.682, 1.498, 12.872], [9.675, 3.032, 14.342], [4.749, 2.375, 16.816], [1.868, 3.379, 20.261], [10.318, 4.446, 15.828], [8.855, 6.586, 18.555], [1.719, 6.69, 17.118], [9.969, 6.819, 20.406], [5.784, 7.28, 16.798], [9.407, 6.037, 14.801], [3.724, 3.706, 15.715], [1.958, 6.957, 20.189]]}, "structure_after_r2SCAN": {"cell_angstrom": [10.5, 10.5, 31.0], "elements": "O Si Si Si O O O Si O O O Si Si O Si O Si Si Si O Si O O Si O O O Si Si O O O O O Si O O Si O O Si O O O O Si O O Si O O O O Si O Si O O O Si Si O O Si O O O O O O O O Hf O O Hf O O O O Hf O O Hf Hf O Hf O O O Hf O Hf O O O O O Hf O Hf O O O Hf O O Hf O O Hf Hf O O Hf O O O O Hf Hf O O O O Hf O Hf O O Hf O O O Hf O O O Hf O Hf O O Hf O O O Zr O Ra O O O Zr O Ra O Ra O Ra O O O Zr O O O Zr Ra O Ra Zr Zr O", "tags": "111000111110010001101110010110011100010110000011001010110000011100100001212122111212211222111112212121112212111121222211221111222212112222221121111111111111111111111111111111", "positions_angstrom": [[7.914, 3.796, 14.347], [3.421, 4.553, 10.989], [6.621, 7.058, 9.018], [1.159, 3.825, 5.845], [6.919, 7.622, 5.86], [6.469, 1.469, 6.082], [9.782, 4.442, 9.836], [8.134, 4.451, 10.181], [2.092, 3.842, 11.616], [7.647, 4.36, 11.711], [4.693, 9.957, 10.97], [8.874, 3.632, 6.17], [10.361, 4.846, 8.346], [2.128, 3.649, 14.212], [3.841, 4.795, 5.649], [1.033, 4.197, 7.432], [7.846, 0.888, 6.759], [7.159, 1.57, 9.556], [4.239, 0.37, 9.727], [4.77, 3.497, 5.25], [6.951, 7.704, 13.814], [0.123, 1.495, 10.35], [8.45, 7.132, 13.44], [8.081, 8.376, 6.744], [1.217, 0.791, 8.082], [4.602, 4.684, 12.055], [1.856, 8.238, 7.262], [5.032, 8.46, 11.446], [1.485, 0.867, 9.704], [8.982, 2.022, 6.464], [10.392, 9.069, 8.714], [0.892, 7.643, 11.102], [5.711, 7.644, 10.222], [6.118, 8.489, 12.639], [2.26, 1.358, 6.979], [3.602, 4.779, 7.248], [3.718, 9.927, 8.472], [9.479, 0.824, 11.31], [2.317, 4.683, 5.056], [7.55, 3.118, 9.444], [1.52, 4.503, 13.01], [7.567, 8.204, 8.304], [1.594, 2.268, 5.83], [10.159, 4.002, 5.219], [4.715, 6.122, 5.327], [6.066, 3.047, 6.133], [2.861, 5.988, 10.437], [5.559, 1.299, 9.529], [0.318, 7.854, 7.738], [0.245, 6.421, 8.511], [1.618, 9.894, 10.366], [8.157, 9.908, 6.203], [7.194, 8.683, 15.06], [4.162, 3.597, 8.19], [6.107, 6.308, 14.046], [2.312, 6.969, 11.596], [7.372, 3.883, 5.608], [3.384, 2.216, 7.791], [7.768, 0.681, 8.345], [3.17, 9.232, 7.096], [5.41, 7.195, 6.337], [4.061, 3.826, 9.731], [7.515, 5.829, 9.543], [0.329, 8.952, 10.322], [5.585, 6.609, 7.852], [2.811, 0.039, 6.202], [2.977, 1.354, 10.129], [9.612, 7.793, 6.617], [8.996, 4.578, 7.493], [4.389, 8.449, 6.405], [5.712, 3.369, 7.705], [3.565, 7.931, 11.958], [3.574, 9.337, 25.289], [4.833, 8.069, 18.083], [5.046, 9.338, 23.904], [2.546, 9.334, 21.586], [2.282, 7.595, 25.661], [7.566, 5.837, 23.71], [3.7, 0.643, 21.987], [3.922, -0.904, 20.019], [-0.127, 0.533, 20.332], [7.57, 2.338, 23.711], [6.41, 7.587, 22.02], [3.574, 2.338, 25.292], [6.158, 4.091, 24.196], [9.2, 9.301, 20.09], [-0.106, 3.962, 20.522], [5.041, 5.839, 23.902], [-0.525, 0.588, 25.712], [-0.525, 7.589, 25.714], [5.16, 0.618, 20.598], [7.068, 6.737, 19.653], [7.853, 2.295, 21.587], [6.443, 0.574, 22.135], [1.23, 4.045, 22.054], [2.321, 9.339, 23.703], [4.722, 7.587, 25.717], [1.218, 7.592, 22.036], [8.826, 2.338, 25.292], [9.224, 2.285, 20.068], [0.908, 4.092, 24.19], [3.998, 2.221, 19.911], [8.934, 0.553, 21.837], [-0.204, 0.533, 18.224], [0.911, 0.59, 24.189], [-0.21, 5.841, 23.899], [6.405, 4.236, 21.754], [6.161, 0.588, 24.197], [1.234, 9.263, 20.013], [6.482, -0.976, 20.044], [5.159, 7.745, 19.995], [7.75, 5.959, 21.641], [5.046, 2.339, 23.905], [8.932, 3.993, 21.954], [0.91, 7.59, 24.187], [-0.205, 9.34, 23.898], [-0.527, 4.09, 25.714], [4.72, 4.089, 25.718], [9.284, 1.513, 15.786], [2.572, 2.337, 21.543], [8.824, 5.839, 25.292], [7.572, 9.332, 23.711], [3.721, 4.043, 21.645], [8.985, 7.599, 21.892], [6.496, 2.138, 20.057], [7.803, 9.307, 21.619], [2.319, 2.34, 23.708], [8.829, 9.336, 25.291], [7.532, 4.091, 25.665], [7.535, 0.59, 25.666], [-0.106, 7.585, 20.374], [2.279, 4.094, 25.661], [3.705, 7.616, 21.543], [1.972, 6.096, 12.928], [6.16, 7.589, 24.195], [2.314, 5.848, 23.706], [-0.206, 2.341, 23.899], [2.282, 0.591, 25.66], [3.571, 5.84, 25.29], [4.723, 0.588, 25.718], [2.711, 5.837, 21.52], [1.168, 0.568, 21.978], [7.532, 7.588, 25.668], [5.218, 3.922, 20.118], [7.935, 1.05, 10.898], [5.208, 3.51, 14.661], [3.604, 4.231, 16.998], [6.2, 4.476, 13.22], [4.343, 5.78, 19.89], [7.99, 9.072, 17.746], [0.137, 7.073, 15.332], [6.626, 4.383, 18.511], [9.699, 9.669, 11.268], [-0.05, 2.301, 17.344], [9.788, 7.212, 18.392], [6.7, 2.386, 16.674], [1.678, 2.011, 16.578], [9.813, 9.332, 14.196], [9.97, 4.13, 18.376], [2.815, -0.312, 17.708], [8.104, 5.986, 16.466], [-0.102, 4.505, 13.186], [9.711, 1.283, 12.835], [9.585, 2.83, 14.252], [4.413, 1.296, 16.386], [1.227, 2.319, 19.995], [10.211, 4.04, 15.776], [8.377, 5.566, 18.422], [1.478, 5.804, 17.372], [9.285, 5.698, 20.318], [5.334, 6.103, 16.612], [9.331, 5.798, 14.841], [3.414, 2.86, 15.678], [1.328, 5.824, 20.059]]}, "run_times": ["melt and quench of 2 cells with the learned potential PET-MAD, 64 runs (174 atoms): 2,303 to 6,166 s each on 4 vCPUs (AMD EPYC, Intel Xeon).", "r²SCAN relaxation, 127 runs (174 atoms): 258 to 2,136 s each on 16 vCPUs (AMD EPYC, Intel Xeon).", "HSE06 single point, 4 runs (174 atoms): 678 to 1,135 s each on 16 vCPUs (AMD EPYC)."]}